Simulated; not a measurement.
{"formula": "YZrRu2", "space_group": "P4/mmm", "property": "Bader charges", "method": {"name": "r²SCAN, with Bader's analysis of the density", "program": "our DFT code", "known_error": "In our tests on over 100 crystals, our DFT code's and VASP's mean charges of an element differed by 0.01 e in the median, and by about 0.3 e at most, in perchlorates, where our DFT code's match a calculation with all the electrons."}, "notes": ["A Bader charge is not an oxidation state: in a salt it's usually smaller, and in an alloy it also counts how the atoms share the space.", "Our own script averages the atoms' charges, and gives any maximum of the density on a bond between two like atoms of a non-metal or metalloid to those atoms.", "Electrons between the atoms, as in an electride, count as an atom's unless the density has a maximum there."], "structure": {"cell": {"a": 4.703, "c": 3.311}, "sites": [["Y", "1a", 0, 0, 0], ["Zr", "1c", 0.5, 0.5, 0], ["Ru", "2e", 0, 0.5, 0.5]], "relaxed_in": "r²SCAN", "starting_structure": "a calculated one from the Open Quantum Materials Database"}, "values": {"mean_charges_e": {"Y": 1.52, "Zr": 1.5, "Ru": -1.51}, "mean_basin_volumes_Å3": {"Y": 13.4, "Zr": 14.0, "Ru": 22.9}}, "ground_state": {"method": "r²SCAN", "program": "our DFT code", "energy_above_hull_meV_per_atom": 47, "magnetic_order": "none"}, "notes_on_the_results": {"notes": ["The remaining notes are on the crystal's structure and ground state.", "The crystal lies 47 meV per atom above another structure of this formula, one from OQMD in space group P4/mmm too but with its atoms arranged differently."]}, "run_times": {"this_property": ["Our DFT code, r²SCAN single point with Bader charges (4 atoms, 2,744 k-points): 26 s on 4 vCPUs (Intel Xeon)."]}}